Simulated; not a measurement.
{"formula": "Li3P7", "space_group": "P2_12_12_1", "property": "point defect", "of": {"defect": "O on P's site", "site": ["P", "4a", 0.0334, 0.9298, 0.2343]}, "method": {"name": "DD-RSH-CAM supercell at one k-point, with the atoms held where r²SCAN left them after a search in PBEsol, and corrected for its size", "program": "VASP 6.6.1, with our DFT code for the band gap and the permittivities, and pydefect 0.10.1 for the correction", "known_error": "Seventeen donors' levels were 0.19 eV from measured ones on average, but the six deeper than 0.1 eV were 0.4 off and the worst 1.7."}, "notes": ["Only the nearest neighbours are listed, so longer bonds may be left out.", "The remaining notes are on the crystal's structure and ground state.", "The gap in r²SCAN is typically 20 to 30% too narrow, by our tests."], "caution": "Some of these results are doubtful; see the notes after them.", "structure": {"cell": {"a": 7.625, "b": 9.831, "c": 10.536}, "sites": [["Li", "4a", 0.0703, 0.0255, 0.0147], ["Li", "4a", 0.0977, 0.801, 0.8093], ["Li", "4a", 0.1508, 0.6929, 0.3161], ["P", "4a", 0.0334, 0.9298, 0.2343], ["P", "4a", 0.0339, 0.9436, 0.566], ["P", "4a", 0.0945, 0.6334, 0.0048], ["P", "4a", 0.1265, 0.2816, 0.0046], ["P", "4a", 0.1366, 0.0483, 0.3882], ["P", "4a", 0.1841, 0.4287, 0.6178], ["P", "4a", 0.218, 0.3747, 0.1805]], "relaxed_in": "r²SCAN", "starting_structure": "a calculated one from the Materials Project"}, "values": {"host_band_gap_eV": 2.88, "stable_charges": [1, -1], "further_charges_may_be_stable": true, "transition_levels": [{"charges": "+1/-1", "above_valence_band_eV": 1.18, "below_conduction_band_eV": 1.7}]}, "ground_state": {"method": "r²SCAN", "program": "our DFT code", "energy_above_hull_meV_per_atom": 3, "magnetic_order": "none"}, "notes_on_the_results": {"notes": ["Charges from +1 to −1 were calculated, in a supercell of 80 atoms whose images lie 12.4 Å apart. There, at one mean-value k-point, away from Γ, VASP relaxed 15 defect structures with PBEsol, and then, with r²SCAN, the best at each charge that the defect held. A relaxation stops, often at its first step in the second functional, once it is predicted to gain under 4 meV more in the first or 8 meV in the second, and that gain is counted. One that runs out of steps may have up to 50 meV left. The size correction (after Kumagai and Oba) uses a static permittivity of 9.1 to 10.4 by axis. Of three sites it is on the one that is lowest at a charge of +1, by 0.22 and 2.42 eV in PBEsol. Its other charges were started only there, and on another site its levels may differ. Of the seven sites that P has, only three were calculated.", "VASP then ran DD-RSH-CAM on three of the defect's structures and on the perfect cell, with the atoms held. Those are the states that were stable in r²SCAN or might become so, and the hybrid hasn't tested any other charge. The valence-band top is the perfect cell's highest level, moved by r²SCAN's step from its k-point to the true top, and the gap of 2.9 eV is DD-RSH-CAM's by our DFT code. DD-RSH-CAM's share of exact exchange falls from 100% at short range to 16% at long range, which is the inverse of the crystal's electronic permittivity, and is half way between at 0.4 Å.", "As the Fermi level rises through the gap, the defect's charge goes from +1 to −1. (+1/−1) lies 1.18 eV above the valence-band top and 1.70 eV below the conduction-band bottom. It takes more than one electron at once, but there the charge 0 lies 0.06 eV higher, so near that a negative U isn't shown.", "Counting from the valence-band top, the study from r²SCAN's energies, in HSE06's gap of 2.5 eV, has (+1/0) at 0.97 eV; (0/−1) at 1.00 eV. That puts (+1/0) 1.57 eV and (0/−1) 1.54 eV below HSE06's conduction-band bottom.", "At a charge of +1, it has 2 P at 1.70 to 1.78 Å and 1 Li at 2.06 Å, where P had 2 P at 2.15 to 2.18 Å and 1 Li at 2.51 Å, and lies 0.4 Å off the site, and 2 Li atoms have moved 0.8 Å off their sites. At a charge of −1, it has 1 P at 1.59 Å and 2 Li at 1.84 to 1.90 Å, where P had 2 P at 2.15 to 2.18 Å and 1 Li at 2.51 Å (of which 1 P is now 3.14 Å away), and lies 1.2 Å off the site, and one Li atom has moved 1.4 Å towards the defect's site.", "At a charge of 0, DD-RSH-CAM leaves a force of 1.0 eV/Å, net of any in the perfect cell, on an atom of a localised state that misses being stable by 0.06 eV, so that state might gain up to some tenths of an eV by relaxing.", "At a charge of −1 at least one starting structure didn't settle, or rearranged the whole cell, and is left out."]}, "run_times": {"this_property": ["Our DFT code, r²SCAN DFPT permittivity and Born charges with their ground state (40 atoms, 24 k-points, further k-points of its own for the field's response): 64 s on 16 vCPUs (AMD EPYC).", "Our DFT code, RPA@r²SCAN dielectric matrix at one q-point with its ground state (40 atoms, 1 k-point, 3,295 empty bands, 100 eV screening cutoff): 3.2 min on 16 vCPUs (AMD EPYC).", "Our DFT code, DD-RSH-CAM single point (40 atoms, 3×3×3 k-mesh): 3.3 min on 32 vCPUs (AMD EPYC).", "Our DFT code, DD-RSH-CAM's screened stand-in single point with band energies (40 atoms, 3×3×3 k-mesh, bands at 3 k-points): 5.1 min on 32 vCPUs (AMD EPYC).", "Our DFT code, r²SCAN single point (40 atoms, 3×3×3 k-mesh): 8 s on 16 vCPUs (AMD EPYC).", "Our DFT code, HSE06 single point with band energies (40 atoms, 3×3×3 k-mesh, bands at 3 k-points): 4.7 min on 32 vCPUs (AMD EPYC).", "Our DFT code, r²SCAN single point with band energies (40 atoms, 36 k-points, bands at 4 k-points): 13 s on 16 vCPUs (AMD EPYC).", "Our DFT code, r²SCAN DFPT Γ-point phonons, permittivity and Born charges with their ground state (40 atoms, 24 k-points, further k-points of its own for the field's response): 3.8 min on 16 vCPUs (AMD EPYC).", "pydefect, finite-size charge corrections, 15 runs: 2 s each on 4 vCPUs (AMD EPYC), summing to 30 s.", "Its runs, timed or not, include those on the perfect crystal, and the semilocal search for the defect's structures."]}}